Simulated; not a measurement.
{"formula": "Y4AlN3", "space_group": "P6_3/mmc", "property": "surface energy and work function", "of": {"face": "(1 0 -1 0)", "termination": "Y2AlN2, with Y4N2 at 1.00 Å beneath it as cut"}, "method": {"name": "r²SCAN on a slab", "program": "dft", "known_error": "In our r²SCAN tests, work functions were 0.2 eV too low on average and up to 0.7 (37 faces of 16 crystals), and five elements' mean surface energies within 21% of measurement; compounds' are untested."}, "notes": ["The surface stress is rough: in our test on one face of a metal, it went from 0.8 to 1.9 N/m with the mesh and the thickness.", "The cut breaks 25.9 Y–Y (3.41 to 3.48 Å), 17.2 Y–N (2.38 to 2.50 Å) and 4.3 Y–Al (3.22 Å) bonds per nm², for the two new faces together.", "The slab is bare and stoichiometric. A learned potential (PET-OMat) chose its cut and starting positions, from which r²SCAN relaxed it, with its middle held. A reconstruction may have been missed, and no other thickness was tried."], "caution": "Some of these results are doubtful; see the notes after them.", "structure": {"cell": {"a": 3.478, "c": 26.678}, "sites": [["Y", "4e", 0, 0, 0.1555], ["Y", "4f", "1/3", "2/3", 0.0517], ["Al", "2c", "1/3", "2/3", 0.25], ["N", "2a", 0, 0, 0], ["N", "4f", "1/3", "2/3", 0.6078]], "relaxed_in": "r²SCAN", "starting_structure": "a calculated one from the Open Quantum Materials Database", "slab": {"atoms": 64, "thickness_A": 12.0, "surface_cell": {"a": 3.48, "b": 26.68, "gamma": 90.0}}}, "values": {"surface_energy_J_per_m2": 1.65, "work_function_eV": 3.4, "tensile_surface_stress_averaged_over_directions_N_per_m": -0.7, "outer_atoms_move_out_from_slab_middle_A": {"Y": -0.16, "Al": -1.84, "N": -0.48}}, "ground_state": {"method": "r²SCAN", "program": "dft", "energy_above_hull_meV_per_atom": 86, "magnetic_order": "none"}, "notes_on_the_results": {"notes": ["Relaxing forms new Al–Al bonds of 2.67 Å.", "It moves Al atoms by up to 1.8 Å, so the values are of a face that has rearranged, and may no longer end as it was cut."]}, "run_times": {"this_property": ["The learned potential PET-OMat, first guess at the structure, which DFT may not use (16 atoms): 9 s on 4 vCPUs (AMD EPYC).", "The learned potential PET-OMat, screening and relaxations of candidate slabs, 4 runs: from 47 s (at most 112 atoms, 1 face) to 4.8 min (at most 112 atoms, 14 faces) on 16 vCPUs, summing to 9.2 min.", "r²SCAN relaxation in a fixed cell (16 atoms, 121 k-points, cell with vacuum, 5 steps): 32 s on 4 vCPUs (Intel Xeon 6975P-C).", "r²SCAN single point, 3 runs (16 atoms): from 27 s (256 k-points, cell with vacuum) to 2.7 min (736 k-points) on 4 vCPUs (Intel Xeon), summing to 3.6 min.", "r²SCAN relaxation in a fixed cell, 2 runs (64 atoms, 22 k-points, cell with vacuum, 6 steps): 1.8 to 1.9 min each on 16 vCPUs.", "r²SCAN single point, 3 runs: from 31 s (16 atoms, 1,056 k-points) to 99 s (64 atoms, 32 k-points, cell with vacuum) on 16 vCPUs (AMD EPYC), summing to 3.5 min.", "Together these used 4.7 vCPU-hours.", "These runs were for 3 cuts of its faces together."]}}